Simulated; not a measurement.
{"formula": "CuV2Te4", "space_group": "Pm", "property": "magnetic ordering temperature, exchange couplings and magnons", "method": {"name": "r²SCAN linear response, with a classical Monte Carlo", "program": "The DFT code and UppASD 6.0.2"}, "notes": ["These values belong to the calculated collinear order, which may well not be the real one, and another order would have others.", "The spins are turned slightly, with all the electrons free to relax, and the energy is mapped on E = −Σ J e·e over pairs of unit vectors, so a positive J favours parallel spins.", "The Curie–Weiss temperature is much rougher than an ordering temperature, and can have the wrong sign where couplings compete.", "A coupling's neighbours are the number of such pairs that an atom of its first site has, on average.", "An element's sites are numbered as they come in the structure.", "The values leave out spin–orbit coupling.", "The remaining notes are on the crystal's structure and ground state.", "r²SCAN can give a metal moments that are too large, or that the real one lacks, and can choose the wrong order."], "caution": "Some of these results are doubtful; see the notes after them.", "structure": {"cell": {"a": 6.681, "b": 3.946, "c": 6.986, "beta": 107.71}, "sites": [["Cu", "1a", 0, 0, 0], ["V", "1a", 0.1874, 0, 0.4144], ["V", "1b", 0.6033, 0.5, 0.4051], ["Te", "1a", 0.4046, 0, 0.1471], ["Te", "1a", 0.8798, 0, 0.6191], ["Te", "1b", 0.3907, 0.5, 0.6663], ["Te", "1b", 0.8986, 0.5, 0.1874]], "relaxed_in": "r²SCAN", "starting_structure": "a calculated one, made by putting other elements into a structure from the Materials Project or the Crystallography Open Database and relaxing it with the learned potential PET-OMat"}, "values": {"curie_temperature_K": 317, "mean_field_temperature_K": 677, "curie_weiss_temperature_K": 675, "model_keeps_the_order": true, "magnon_bandwidth_meV": 325, "mean_spins_with_what_they_induce_μB": {"V1": 1.77, "V2": 1.87}, "chief_couplings": [{"pair": "V1–V2", "distance_Å": 3.43, "neighbours": 2, "J_meV": 63.4}, {"pair": "V1–V2", "distance_Å": 4.36, "neighbours": 2, "J_meV": 10.7}, {"pair": "V1–V2", "distance_Å": 6.91, "neighbours": 2, "J_meV": 1.6}, {"pair": "V1–V1", "distance_Å": 3.95, "neighbours": 2, "J_meV": 14.3}, {"pair": "V2–V2", "distance_Å": 3.95, "neighbours": 2, "J_meV": 9.6}, {"pair": "V2–V2", "distance_Å": 6.68, "neighbours": 2, "J_meV": 4.4}]}, "ground_state": {"method": "r²SCAN", "program": "dft", "energy_above_hull_meV_per_atom": 40, "magnetic_order": "ferromagnetic"}, "notes_on_the_results": {"notes": ["In this calculation it is a metal. The moment on Te3 (0.14 μB) counts as induced, and not as a spin. Induced moments are by Hirshfeld's partitioning.", "All of one atom's couplings add up to: V1 +178, V2 +172 meV. The model fades them out between 12 and 24 Å, and each sum is of the faded ones, though the chief couplings are given whole.", "In the model this order is stable against every small turn, so no spiral, canting or other order lies lower.", "In one direction its order has next to no stiffness, since its layers or chains are hardly coupled or since couplings cancel, and a lone layer or chain of such spins never quite orders. So the Monte Carlo's figure is only an estimate: the temperature at which the order spreads across the finite sample that was simulated, or across one of its layers. Whether and where the real crystal orders would depend on its anisotropy and on quantum fluctuations, which are left out.", "The magnons are from linear spin-wave theory without anisotropy, and the stiffness D of ħω = Dq² is 159 meV Å², the geometric mean of three principal values that run from 26 to 470. That is an exchange stiffness A of 1.3 pJ/m. But the long waves depend too much on distant couplings for that to be given as a value. The higher magnons would be broadened by the electrons' spin flips.", "The response is on a k-mesh of 540 points, with a smearing of 0.1 eV.", "A metal's distant couplings converge slowly. In our test on 142 metals of up to 16 atoms, by the force theorem, a k-mesh 1.5 times as fine, with the couplings faded out by 36 Å, changed the mean-field temperature by a median 1%. It changed those stiffnesses and magnon speeds that we would give as values by a median 3%, and one in ten by over 14%, and it reversed the order's stability against small turns in 9 of the metals."]}, "run_times": {"this_property": ["r²SCAN single point (7 atoms, 96 k-points, spin-polarised, light settings): 18 s on 4 vCPUs (AMD EPYC).", "r²SCAN single point with exchange couplings (7 atoms, 540 k-points, spin-polarised): 15 min on 16 vCPUs (Intel Xeon).", "UppASD, classical Heisenberg Monte Carlo temperature scan with the model's ground state and spin waves (2 spins and 666 couplings per cell, supercells of some thousands of spins): 6.6 min on 2 vCPUs (AMD EPYC).", "Together these used 4.3 vCPU-hours."]}}